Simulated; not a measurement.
{"formula": "ScCuGa", "space_group": "P-62m", "property": "Bader charges", "method": {"name": "r²SCAN, with Bader's analysis of the density", "program": "our DFT code", "known_error": "In our tests on over 100 crystals, our DFT code's and VASP's mean charges of an element differed by 0.01 e in the median, and by about 0.3 e at most, in perchlorates, where our DFT code's match a calculation with all the electrons."}, "notes": ["Sites are numbered by element in the order of the structure's list, and are given only where an element's atoms differ by 0.05 e or more.", "A Bader charge is not an oxidation state: in a salt it's usually smaller, and in an alloy it also counts how the atoms share the space.", "Our own script averages the atoms' charges, and gives any maximum of the density on a bond between two like atoms of a non-metal or metalloid to those atoms.", "Electrons between the atoms, as in an electride, count as an atom's unless the density has a maximum there."], "values": {"mean_charges_e": {"Sc": 1.55, "Cu": -1.06, "Ga": -0.48}, "charges_of_unlike_sites_e": {"Cu1": -0.79, "Cu2": -1.2}, "mean_basin_volumes_Å3": {"Sc": 11.2, "Cu": 18.2, "Ga": 18.8}}, "structure": {"cell": {"a": 6.915, "c": 3.498}, "sites": [["Sc", "3f", 0.404, 0, 0], ["Cu", "1a", 0, 0, 0], ["Cu", "2d", "1/3", "2/3", 0.5], ["Ga", "3g", 0.7383, 0, 0.5]], "relaxed_in": "r²SCAN", "starting_structure": "a calculated one from the Open Quantum Materials Database"}, "ground_state": {"method": "r²SCAN", "program": "our DFT code", "energy_above_hull_meV_per_atom": 28, "magnetic_order": "none"}, "notes_on_the_results": {"notes": ["The remaining notes are on the crystal's structure and ground state.", "The crystal lies 28 meV per atom above another structure of this formula, one from Alexandria in space group Imm2."]}, "run_times": {"this_property": ["Our DFT code, r²SCAN single point with Bader charges (9 atoms, 686 k-points): 63 s on 4 vCPUs (Intel Xeon)."]}}